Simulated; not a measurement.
{"material": "amorphous Al₀.₆Sn₀.₄O₁.₀₃N₀.₄₄ on GaN", "family": "amorphous insulators on GaN and silicon carbide", "design": {"channel": "GaN", "host": "Al", "guest": "Sn", "share": 0.4, "nitrogen": 0.3}, "what": "one periodic stack of amorphous Al₀.₆Sn₀.₄O₁.₀₃N₀.₄₄ and GaN(0001), with two interfaces", "formula": "Al32Ga120Sn21H18N146O60", "method": "Quenched from the melt with the learned potential PET-MAD, and partly relaxed in r²SCAN with the channel's inner planes held. The barriers use this stack's line-up, HSE06 edges for the channel, and dielectric-dependent PBE0 edges for the vibrating glass. The channel is two mirrored halves, whose backs are capped with hydrogen and face each other across a gap.", "check_against_measurements": {"summary": "Barriers for holes were compared with 18 photoemission values from three groups, mostly of simple oxides on GaN. A change of insulator within one group's values was 0.63 eV off, against 1.03 eV for predicting no change, but among the metal oxides alone it was hardly better than predicting no change. Barriers for electrons failed the same check (1.6 eV off, no better than no change), and oxynitrides, the interface's own dipole and the other properties are unchecked.", "properties": {"barrier for holes": {"bar": "missed, with an error in a change of 0.63 eV, where 0.5 was allowed and predicting no change gives 1.03", "least_change_taken_as_resolved": "0.65 eV"}}, "failed": {"barrier for electrons": "an error in a change of 1.63 eV, against a bar of 0.50 and 1.60 for predicting no change"}}, "caveats": ["By our own rule, a cell is partly crystallised if its cations' strongest Bragg peak is over half a perfect crystal's. Glassy ones have 0.15 to 0.4 of it, and some lie between.", "The hybrid's gaps of these glasses can miss those of real films by about 2 eV either way. Silica's is 9.9 eV against a measured 8.9 (Afanas'ev and Stesmans, 2000), and MgO's barriers on GaN are 2.3 eV for holes and 0.1 for electrons, against a measured 1.2 and 2.8 (Supardan and colleagues, 2019)."], "caution": "Some of these results are doubtful; see the notes after them.", "against_photoemission": "This very pair wasn't compared. In the check's Al₂O₃ on GaN, the insulator's conduction edge over the channel's valence edge is 0.13 eV above the median of 3 series of measurements (whose values span 0.8 eV), and the barrier for holes is within 0.1 eV of the median of 2 series of measurements (whose values span 0.8 eV). In the check's Al₀.₆₄Ti₀.₃₆O₁.₆₈ on GaN, the insulator's conduction edge over the channel's valence edge is 1.55 eV above one group's measured value, and the barrier for holes is 0.66 eV above one group's measured value. Nitrogen moves the valence edge, and this design may miss by another amount.", "quench_ps": 13.8, "partly_crystallised": false, "strongest_bragg_peak_of_the_cations": 0.176, "barriers_ev": {"electrons": -0.481, "holes": 0.46}, "r2scan_gap_at_one_k_point_ev": 1.1, "largest_force_left_ev_angstrom": 0.071, "structure_from_learned_potential": {"lattice_angstrom": [[9.567, 5.524, 0.0], [-9.567, 5.524, 0.0], [0.0, 0.0, 46.725]], "sites_fractional": [["Ga", 0.0008, 0.4993, 0.5999], ["Ga", 0.1635, 0.8322, 0.5994], ["Ga", 0.9991, 0.9996, 0.5993], ["Ga", 0.1685, 0.3365, 0.6012], ["Ga", 0.3407, 0.6681, 0.6003], ["Ga", 0.3324, 0.1654, 0.6014], ["Ga", 0.499, 0.4965, 0.5998], ["Ga", 0.6752, 0.8375, 0.5978], ["Ga", 0.5091, 0.0, 0.6026], ["Ga", 0.6618, 0.3299, 0.6015], ["Ga", 0.8314, 0.6634, 0.5999], ["Ga", 0.8364, 0.1698, 0.6], ["N", 0.1698, 0.667, 0.587], ["N", 0.3377, 0.9994, 0.5883], ["N", 0.1675, 0.1681, 0.5872], ["N", 0.3353, 0.5, 0.5865], ["N", 0.5057, 0.8358, 0.5859], ["N", 0.4973, 0.3304, 0.5867], ["N", 0.6649, 0.664, 0.5863], ["N", 0.8389, 0.0054, 0.5851], ["N", 0.6675, 0.1668, 0.5868], ["N", 0.831, 0.494, 0.5865], ["N", 0.9983, 0.8328, 0.5858], ["N", 0.003, 0.3354, 0.5863], ["Ga", 0.1672, 0.6665, 0.5451], ["Ga", 0.3349, 0.0004, 0.5458], ["Ga", 0.1671, 0.1674, 0.5453], ["Ga", 0.3335, 0.5, 0.5449], ["Ga", 0.5004, 0.8342, 0.5448], ["Ga", 0.4998, 0.3327, 0.5451], ["Ga", 0.6663, 0.6659, 0.5447], ["Ga", 0.8344, 0.0013, 0.5441], ["Ga", 0.6664, 0.1664, 0.5453], ["Ga", 0.8326, 0.4984, 0.5451], ["Ga", 0.9996, 0.8333, 0.5445], ["Ga", 0.0005, 0.3335, 0.5449], ["N", 0.0, 0.5, 0.5312], ["N", 0.1667, 0.8333, 0.5312], ["N", 0.0, 0.0, 0.5312], ["N", 0.1667, 0.3333, 0.5312], ["N", 0.3333, 0.6667, 0.5312], ["N", 0.3333, 0.1667, 0.5312], ["N", 0.5, 0.5, 0.5312], ["N", 0.6667, 0.8333, 0.5312], ["N", 0.5, 0.0, 0.5312], ["N", 0.6667, 0.3333, 0.5312], ["N", 0.8333, 0.6667, 0.5312], ["N", 0.8333, 0.1667, 0.5312], ["Ga", 0.0, 0.5, 0.4893], ["Ga", 0.1667, 0.8333, 0.4893], ["Ga", 0.0, 0.0, 0.4893], ["Ga", 0.1667, 0.3333, 0.4893], ["Ga", 0.3333, 0.6667, 0.4893], ["Ga", 0.3333, 0.1667, 0.4893], ["Ga", 0.5, 0.5, 0.4893], ["Ga", 0.6667, 0.8333, 0.4893], ["Ga", 0.5, 0.0, 0.4893], ["Ga", 0.6667, 0.3333, 0.4893], ["Ga", 0.8333, 0.6667, 0.4893], ["Ga", 0.8333, 0.1667, 0.4893], ["N", 0.1667, 0.6667, 0.4756], ["N", 0.3333, 1.0, 0.4756], ["N", 0.1667, 0.1667, 0.4756], ["N", 0.3333, 0.5, 0.4756], ["N", 0.5, 0.8333, 0.4756], ["N", 0.5, 0.3333, 0.4756], ["N", 0.6667, 0.6667, 0.4756], ["N", 0.8333, 1.0, 0.4756], ["N", 0.6667, 0.1667, 0.4756], ["N", 0.8333, 0.5, 0.4756], ["N", 0.0, 0.8333, 0.4756], ["N", 1.0, 0.3333, 0.4756], ["Ga", 0.1667, 0.6667, 0.4337], ["Ga", 0.3333, 1.0, 0.4337], ["Ga", 0.1667, 0.1667, 0.4337], ["Ga", 0.3333, 0.5, 0.4337], ["Ga", 0.5, 0.8333, 0.4337], ["Ga", 0.5, 0.3333, 0.4337], ["Ga", 0.6667, 0.6667, 0.4337], ["Ga", 0.8333, 1.0, 0.4337], ["Ga", 0.6667, 0.1667, 0.4337], ["Ga", 0.8333, 0.5, 0.4337], ["Ga", 0.0, 0.8333, 0.4337], ["Ga", 1.0, 0.3333, 0.4337], ["N", 0.0, 0.5, 0.42], ["N", 0.1667, 0.8333, 0.42], ["N", 0.0, 0.0, 0.42], ["N", 0.1667, 0.3333, 0.42], ["N", 0.3333, 0.6667, 0.42], ["N", 0.3333, 0.1667, 0.42], ["N", 0.5, 0.5, 0.42], ["N", 0.6667, 0.8333, 0.42], ["N", 0.5, 0.0, 0.42], ["N", 0.6667, 0.3333, 0.42], ["N", 0.8333, 0.6667, 0.42], ["N", 0.8333, 0.1667, 0.42], ["Ga", 0.0, 0.5, 0.3781], ["Ga", 0.1667, 0.8333, 0.3781], ["Ga", 0.0, 0.0, 0.3781], ["Ga", 0.1667, 0.3333, 0.3781], ["Ga", 0.3333, 0.6667, 0.3781], ["Ga", 0.3333, 0.1667, 0.3781], ["Ga", 0.5, 0.5, 0.3781], ["Ga", 0.6667, 0.8333, 0.3781], ["Ga", 0.5, 0.0, 0.3781], ["Ga", 0.6667, 0.3333, 0.3781], ["Ga", 0.8333, 0.6667, 0.3781], ["Ga", 0.8333, 0.1667, 0.3781], ["N", 0.1667, 0.6667, 0.3644], ["N", 0.3333, 1.0, 0.3644], ["N", 0.1667, 0.1667, 0.3644], ["N", 0.3333, 0.5, 0.3644], ["N", 0.5, 0.8333, 0.3644], ["N", 0.5, 0.3333, 0.3644], ["N", 0.6667, 0.6667, 0.3644], ["N", 0.8333, 1.0, 0.3644], ["N", 0.6667, 0.1667, 0.3644], ["N", 0.8333, 0.5, 0.3644], ["N", 0.0, 0.8333, 0.3644], ["N", 1.0, 0.3333, 0.3644], ["H", 0.3333, 1.0, 0.3426], ["H", 0.1667, 0.1667, 0.3426], ["H", 0.3333, 0.5, 0.3426], ["H", 0.5, 0.8333, 0.3426], ["H", 0.6667, 0.6667, 0.3426], ["H", 0.6667, 0.1667, 0.3426], ["H", 0.8333, 0.5, 0.3426], ["H", 0.0, 0.8333, 0.3426], ["H", 1.0, 0.3333, 0.3426], ["Ga", 0.9957, 0.5055, 0.0003], ["Ga", 0.1684, 0.8409, 0.0014], ["Ga", 0.0059, 0.0026, 0.9993], ["Ga", 0.1617, 0.3421, 0.0024], ["Ga", 0.331, 0.6682, 0.002], ["Ga", 0.3378, 0.1777, 0.0002], ["Ga", 0.4926, 0.5068, 0.0001], ["Ga", 0.6692, 0.8301, 0.9973], ["Ga", 0.5018, 0.0033, 0.0005], ["Ga", 0.6628, 0.335, 0.0], ["Ga", 0.8335, 0.6674, 0.0024], ["Ga", 0.8313, 0.1691, 0.9993], ["N", 0.1635, 0.6704, 0.0137], ["N", 0.3376, 0.0092, 0.0135], ["N", 0.1672, 0.1737, 0.0134], ["N", 0.3264, 0.5031, 0.0158], ["N", 0.5043, 0.8361, 0.013], ["N", 0.5007, 0.3412, 0.0143], ["N", 0.6668, 0.669, 0.014], ["N", 0.8355, 0.0024, 0.0111], ["N", 0.6666, 0.1693, 0.0132], ["N", 0.8297, 0.4994, 0.0145], ["N", 0.001, 0.8372, 0.0142], ["N", 0.9924, 0.3368, 0.0138], ["Ga", 0.1661, 0.6667, 0.0558], ["Ga", 0.3345, 0.0018, 0.0557], ["Ga", 0.1671, 0.1674, 0.0556], ["Ga", 0.3331, 0.5003, 0.0567], ["Ga", 0.5015, 0.8339, 0.0552], ["Ga", 0.5003, 0.3346, 0.0556], ["Ga", 0.6662, 0.667, 0.0556], ["Ga", 0.8334, 0.9998, 0.0546], ["Ga", 0.6668, 0.1673, 0.0555], ["Ga", 0.8327, 0.4995, 0.056], ["Ga", 0.0003, 0.8341, 0.0561], ["Ga", 0.9986, 0.3337, 0.0559], ["N", 0.0, 0.5, 0.0693], ["N", 0.1667, 0.8333, 0.0693], ["N", 0.0, 0.0, 0.0693], ["N", 0.1667, 0.3333, 0.0693], ["N", 0.3333, 0.6667, 0.0693], ["N", 0.3333, 0.1667, 0.0693], ["N", 0.5, 0.5, 0.0693], ["N", 0.6667, 0.8333, 0.0693], ["N", 0.5, 0.0, 0.0693], ["N", 0.6667, 0.3333, 0.0693], ["N", 0.8333, 0.6667, 0.0693], ["N", 0.8333, 0.1667, 0.0693], ["Ga", 0.0, 0.5, 0.1112], ["Ga", 0.1667, 0.8333, 0.1112], ["Ga", 0.0, 0.0, 0.1112], ["Ga", 0.1667, 0.3333, 0.1112], ["Ga", 0.3333, 0.6667, 0.1112], ["Ga", 0.3333, 0.1667, 0.1112], ["Ga", 0.5, 0.5, 0.1112], ["Ga", 0.6667, 0.8333, 0.1112], ["Ga", 0.5, 0.0, 0.1112], ["Ga", 0.6667, 0.3333, 0.1112], ["Ga", 0.8333, 0.6667, 0.1112], ["Ga", 0.8333, 0.1667, 0.1112], ["N", 0.1667, 0.6667, 0.1249], ["N", 0.3333, 1.0, 0.1249], ["N", 0.1667, 0.1667, 0.1249], ["N", 0.3333, 0.5, 0.1249], ["N", 0.5, 0.8333, 0.1249], ["N", 0.5, 0.3333, 0.1249], ["N", 0.6667, 0.6667, 0.1249], ["N", 0.8333, 1.0, 0.1249], ["N", 0.6667, 0.1667, 0.1249], ["N", 0.8333, 0.5, 0.1249], ["N", 0.0, 0.8333, 0.1249], ["N", 1.0, 0.3333, 0.1249], ["Ga", 0.1667, 0.6667, 0.1668], ["Ga", 0.3333, 1.0, 0.1668], ["Ga", 0.1667, 0.1667, 0.1668], ["Ga", 0.3333, 0.5, 0.1668], ["Ga", 0.5, 0.8333, 0.1668], ["Ga", 0.5, 0.3333, 0.1668], ["Ga", 0.6667, 0.6667, 0.1668], ["Ga", 0.8333, 1.0, 0.1668], ["Ga", 0.6667, 0.1667, 0.1668], ["Ga", 0.8333, 0.5, 0.1668], ["Ga", 0.0, 0.8333, 0.1668], ["Ga", 1.0, 0.3333, 0.1668], ["N", 0.0, 0.5, 0.1805], ["N", 0.1667, 0.8333, 0.1805], ["N", 0.0, 0.0, 0.1805], ["N", 0.1667, 0.3333, 0.1805], ["N", 0.3333, 0.6667, 0.1805], ["N", 0.3333, 0.1667, 0.1805], ["N", 0.5, 0.5, 0.1805], ["N", 0.6667, 0.8333, 0.1805], ["N", 0.5, 0.0, 0.1805], ["N", 0.6667, 0.3333, 0.1805], ["N", 0.8333, 0.6667, 0.1805], ["N", 0.8333, 0.1667, 0.1805], ["Ga", 0.0, 0.5, 0.2223], ["Ga", 0.1667, 0.8333, 0.2223], ["Ga", 0.0, 0.0, 0.2223], ["Ga", 0.1667, 0.3333, 0.2223], ["Ga", 0.3333, 0.6667, 0.2223], ["Ga", 0.3333, 0.1667, 0.2223], ["Ga", 0.5, 0.5, 0.2223], ["Ga", 0.6667, 0.8333, 0.2223], ["Ga", 0.5, 0.0, 0.2223], ["Ga", 0.6667, 0.3333, 0.2223], ["Ga", 0.8333, 0.6667, 0.2223], ["Ga", 0.8333, 0.1667, 0.2223], ["N", 0.1667, 0.6667, 0.236], ["N", 0.3333, 1.0, 0.236], ["N", 0.1667, 0.1667, 0.236], ["N", 0.3333, 0.5, 0.236], ["N", 0.5, 0.8333, 0.236], ["N", 0.5, 0.3333, 0.236], ["N", 0.6667, 0.6667, 0.236], ["N", 0.8333, 1.0, 0.236], ["N", 0.6667, 0.1667, 0.236], ["N", 0.8333, 0.5, 0.236], ["N", 0.0, 0.8333, 0.236], ["N", 1.0, 0.3333, 0.236], ["H", 0.3333, 1.0, 0.2579], ["H", 0.1667, 0.1667, 0.2579], ["H", 0.3333, 0.5, 0.2579], ["H", 0.5, 0.8333, 0.2579], ["H", 0.6667, 0.6667, 0.2579], ["H", 0.6667, 0.1667, 0.2579], ["H", 0.8333, 0.5, 0.2579], ["H", 0.0, 0.8333, 0.2579], ["H", 1.0, 0.3333, 0.2579], ["N", 0.0694, 0.3897, 0.8366], ["Sn", 0.5275, 0.1292, 0.8356], ["N", 0.777, 0.2782, 0.6889], ["O", 0.2485, 0.8162, 0.9149], ["O", 0.1147, 0.3164, 0.9622], ["O", 0.7263, 0.9667, 0.6844], ["O", 0.3525, 0.3503, 0.8694], ["Al", 0.8219, 0.4816, 0.7676], ["O", 0.8916, 0.3959, 0.7885], ["O", 0.5779, 0.8506, 0.7411], ["Sn", 0.3671, 0.8039, 0.8838], ["Al", 0.2332, 0.9856, 0.858], ["Al", 0.8137, 0.5103, 0.9418], ["O", 0.3177, 0.3791, 0.8118], ["O", 0.3407, 0.3449, 0.6859], ["N", 0.832, 0.1711, 0.6404], ["Al", 0.0414, 0.5129, 0.8119], ["Sn", 0.548, 0.9846, 0.7657], ["O", 0.394, 0.6098, 0.8435], ["N", 0.685, 0.5641, 0.9226], ["Sn", 0.3273, 0.9865, 0.7116], ["Al", 0.465, 0.2904, 0.6645], ["Al", 0.1743, 0.2009, 0.952], ["Al", 0.858, 0.2048, 0.7861], ["O", 0.7198, 0.8631, 0.6365], ["O", 0.5148, 0.0817, 0.733], ["O", 0.8785, 0.7878, 0.8058], ["Al", 0.7878, 0.4485, 0.699], ["N", 0.7777, 0.9964, 0.8383], ["Al", 0.3916, 0.3077, 0.835], ["O", 0.8323, 0.7689, 0.6924], ["O", 0.0836, 0.6912, 0.7989], ["O", 0.7502, 0.1453, 0.7542], ["N", 0.2955, 0.795, 0.6978], ["N", 0.3814, 0.6935, 0.6404], ["O", 0.1737, 0.8747, 0.744], ["Sn", 0.6788, 0.6228, 0.6637], ["Al", 0.1913, 0.7514, 0.7675], ["Sn", 0.0286, 0.1033, 0.7598], ["N", 0.6682, 0.626, 0.8506], ["Al", 0.58, 0.8415, 0.6586], ["Sn", 0.3241, 0.8337, 0.6557], ["Al", 0.7105, 0.0299, 0.8746], ["O", 0.2081, 0.864, 0.9626], ["O", 0.411, 0.5623, 0.9035], ["Sn", 0.4118, 0.367, 0.7405], ["Sn", 0.9129, 0.3924, 0.8673], ["Al", 0.7182, 0.5091, 0.8303], ["N", 0.6768, 0.8118, 0.9547], ["Al", 0.178, 0.4731, 0.7595], ["Al", 0.0148, 0.1573, 0.8907], ["O", 0.3052, 0.1533, 0.6414], ["Al", 0.128, 0.2927, 0.8102], ["N", 0.2469, 0.0377, 0.8944], ["N", 0.6511, 0.3525, 0.9592], ["N", 0.356, 0.5159, 0.7508], ["O", 0.3667, 0.8269, 0.7751], ["O", 0.564, 0.1175, 0.7955], ["Al", 0.3439, 0.8331, 0.9467], ["Sn", 0.9732, 0.3463, 0.936], ["Al", 0.6664, 0.1694, 0.6572], ["O", 0.3424, 0.2245, 0.9602], ["N", 0.4595, 0.511, 0.9614], ["O", 0.33, 0.6785, 0.9622], ["O", 0.7464, 0.3881, 0.736], ["N", 0.0506, 0.2932, 0.7731], ["Sn", 0.6099, 0.7662, 0.8355], ["O", 0.9358, 0.8324, 0.9154], ["Al", 0.1649, 0.2784, 0.6989], ["N", 0.7436, 0.1786, 0.848], ["O", 0.1321, 0.5971, 0.7448], ["O", 0.8599, 0.0285, 0.786], ["Sn", 0.9845, 0.3378, 0.6646], ["N", 0.7893, 0.1261, 0.8259], ["Al", 0.4536, 0.6469, 0.9411], ["O", 0.0635, 0.1293, 0.857], ["O", 0.0037, 0.5109, 0.6405], ["Sn", 0.7144, 0.8299, 0.7146], ["Al", 0.9865, 0.6546, 0.6547], ["Al", 0.7706, 0.6902, 0.7756], ["O", 0.7177, 0.521, 0.7917], ["O", 0.6351, 0.445, 0.6852], ["O", 0.2108, 0.5512, 0.7946], ["O", 0.446, 0.148, 0.6864], ["O", 0.5607, 0.8595, 0.8685], ["O", 0.0627, 0.0226, 0.9601], ["Al", 0.697, 0.2129, 0.7253], ["Sn", 0.1301, 0.9133, 0.9272], ["O", 0.0034, 0.0035, 0.64], ["Sn", 0.3449, 0.5215, 0.6657], ["O", 0.1705, 0.3733, 0.6399], ["O", 0.5058, 0.9923, 0.9594], ["O", 0.1869, 0.2091, 0.7315], ["O", 0.4736, 0.8086, 0.9216], ["Al", 0.1506, 0.9988, 0.6549], ["N", 0.5295, 0.9825, 0.6451], ["N", 0.9004, 0.5402, 0.8391], ["O", 0.8599, 0.6677, 0.963], ["O", 0.8125, 0.1691, 0.9566], ["O", 0.5694, 0.3438, 0.837], ["N", 0.5503, 0.6861, 0.6829], ["O", 0.0059, 0.1662, 0.6823], ["O", 0.1619, 0.2074, 0.9146], ["O", 0.1186, 0.122, 0.8006], ["O", 0.6122, 0.069, 0.9035], ["Al", 0.9871, 0.7259, 0.8244], ["O", 0.4894, 0.4719, 0.6404], ["O", 0.3649, 0.9333, 0.8531], ["O", 0.9643, 0.4934, 0.9596], ["O", 0.3366, 0.1298, 0.8349], ["O", 0.604, 0.275, 0.6396], ["O", 0.4841, 0.3055, 0.9108], ["O", 0.8949, 0.6605, 0.7542], ["O", 0.9227, 0.9246, 0.7367], ["Al", 0.3689, 0.5624, 0.8066], ["Sn", 0.2345, 0.4743, 0.8702], ["Al", 0.7909, 0.7425, 0.9382], ["N", 0.0446, 0.3433, 0.8945], ["Al", 0.5122, 0.6832, 0.758], ["Al", 0.3088, 0.2182, 0.897], ["Sn", 0.9909, 0.792, 0.7186], ["O", 0.6645, 0.6772, 0.7458], ["N", 0.1457, 0.8303, 0.6408], ["Al", 0.5133, 0.3974, 0.9468], ["Sn", 0.6719, 0.9773, 0.9372], ["O", 0.0693, 0.8842, 0.8423], ["N", 0.8311, 0.641, 0.6389], ["Sn", 0.5717, 0.5388, 0.888], ["Sn", 0.956, 0.9867, 0.8252], ["O", 0.1429, 0.9635, 0.6925], ["N", 0.9749, 0.6138, 0.6947], ["O", 0.1962, 0.6309, 0.8736], ["N", 0.824, 0.3872, 0.9102], ["Al", 0.1452, 0.6146, 0.7068], ["N", 0.5493, 0.6924, 0.7958], ["Al", 0.8704, 0.0343, 0.6579], ["O", 0.8345, 0.0484, 0.9012], ["N", 0.157, 0.4555, 0.6937], ["Sn", 0.6252, 0.2361, 0.9232]]}, "structure_after_r2scan": {"lattice_angstrom": [[9.567, 5.524, 0.0], [-9.567, 5.524, 0.0], [0.0, 0.0, 46.725]], "sites_fractional": [["Ga", 0.9995, 0.4973, 0.6], ["Ga", 0.1622, 0.8298, 0.5999], ["Ga", 0.9986, 0.9973, 0.5997], ["Ga", 0.1673, 0.3345, 0.6009], ["Ga", 0.3398, 0.6659, 0.6002], ["Ga", 0.3311, 0.1626, 0.602], ["Ga", 0.4976, 0.494, 0.5998], ["Ga", 0.6744, 0.8351, 0.5977], ["Ga", 0.5077, 0.9968, 0.6027], ["Ga", 0.6597, 0.3264, 0.6016], ["Ga", 0.8301, 0.6608, 0.6004], ["Ga", 0.8351, 0.1673, 0.6], ["N", 0.1687, 0.665, 0.5872], ["N", 0.3365, 0.9971, 0.5886], ["N", 0.1668, 0.1659, 0.5875], ["N", 0.3344, 0.498, 0.5864], ["N", 0.5049, 0.8336, 0.586], ["N", 0.4959, 0.3276, 0.5869], ["N", 0.6642, 0.6616, 0.5865], ["N", 0.8387, 0.0035, 0.5853], ["N", 0.666, 0.164, 0.5869], ["N", 0.8296, 0.4916, 0.5868], ["N", 0.9973, 0.8306, 0.5861], ["N", 0.0016, 0.3336, 0.5864], ["Ga", 0.167, 0.6664, 0.5451], ["Ga", 0.3347, 0.0001, 0.5459], ["Ga", 0.167, 0.167, 0.5454], ["Ga", 0.3335, 0.4998, 0.5448], ["Ga", 0.5004, 0.8341, 0.5447], ["Ga", 0.4995, 0.3322, 0.5451], ["Ga", 0.6663, 0.6656, 0.5447], ["Ga", 0.8347, 0.0012, 0.5442], ["Ga", 0.6661, 0.1661, 0.5453], ["Ga", 0.8325, 0.4982, 0.5452], ["Ga", 0.9995, 0.8331, 0.5447], ["Ga", 0.0003, 0.3335, 0.5449], ["N", 0.0, 0.5, 0.5312], ["N", 0.1667, 0.8333, 0.5312], ["N", 0.0, 0.0, 0.5312], ["N", 0.1667, 0.3333, 0.5312], ["N", 0.3333, 0.6667, 0.5312], ["N", 0.3333, 0.1667, 0.5312], ["N", 0.5, 0.5, 0.5312], ["N", 0.6667, 0.8333, 0.5312], ["N", 0.5, 0.0, 0.5312], ["N", 0.6667, 0.3333, 0.5312], ["N", 0.8333, 0.6667, 0.5312], ["N", 0.8333, 0.1667, 0.5312], ["Ga", 0.0, 0.5, 0.4893], ["Ga", 0.1667, 0.8333, 0.4893], ["Ga", 0.0, 0.0, 0.4893], ["Ga", 0.1667, 0.3333, 0.4893], ["Ga", 0.3333, 0.6667, 0.4893], ["Ga", 0.3333, 0.1667, 0.4893], ["Ga", 0.5, 0.5, 0.4893], ["Ga", 0.6667, 0.8333, 0.4893], ["Ga", 0.5, 0.0, 0.4893], ["Ga", 0.6667, 0.3333, 0.4893], ["Ga", 0.8333, 0.6667, 0.4893], ["Ga", 0.8333, 0.1667, 0.4893], ["N", 0.1667, 0.6667, 0.4756], ["N", 0.3333, 1.0, 0.4756], ["N", 0.1667, 0.1667, 0.4756], ["N", 0.3333, 0.5, 0.4756], ["N", 0.5, 0.8333, 0.4756], ["N", 0.5, 0.3333, 0.4756], ["N", 0.6667, 0.6667, 0.4756], ["N", 0.8333, 1.0, 0.4756], ["N", 0.6667, 0.1667, 0.4756], ["N", 0.8333, 0.5, 0.4756], ["N", 0.0, 0.8333, 0.4756], ["N", 1.0, 0.3333, 0.4756], ["Ga", 0.1667, 0.6667, 0.4337], ["Ga", 0.3333, 1.0, 0.4337], ["Ga", 0.1667, 0.1667, 0.4337], ["Ga", 0.3333, 0.5, 0.4337], ["Ga", 0.5, 0.8333, 0.4337], ["Ga", 0.5, 0.3333, 0.4337], ["Ga", 0.6667, 0.6667, 0.4337], ["Ga", 0.8333, 1.0, 0.4337], ["Ga", 0.6667, 0.1667, 0.4337], ["Ga", 0.8333, 0.5, 0.4337], ["Ga", 0.0, 0.8333, 0.4337], ["Ga", 1.0, 0.3333, 0.4337], ["N", 0.0, 0.5, 0.42], ["N", 0.1667, 0.8333, 0.42], ["N", 0.0, 0.0, 0.42], ["N", 0.1667, 0.3333, 0.42], ["N", 0.3333, 0.6667, 0.42], ["N", 0.3333, 0.1667, 0.42], ["N", 0.5, 0.5, 0.42], ["N", 0.6667, 0.8333, 0.42], ["N", 0.5, 0.0, 0.42], ["N", 0.6667, 0.3333, 0.42], ["N", 0.8333, 0.6667, 0.42], ["N", 0.8333, 0.1667, 0.42], ["Ga", 0.0, 0.5, 0.3781], ["Ga", 0.1667, 0.8333, 0.3781], ["Ga", 0.0, 0.0, 0.3781], ["Ga", 0.1667, 0.3333, 0.3781], ["Ga", 0.3333, 0.6667, 0.3781], ["Ga", 0.3333, 0.1667, 0.3781], ["Ga", 0.5, 0.5, 0.3781], ["Ga", 0.6667, 0.8333, 0.3781], ["Ga", 0.5, 0.0, 0.3781], ["Ga", 0.6667, 0.3333, 0.3781], ["Ga", 0.8333, 0.6667, 0.3781], ["Ga", 0.8333, 0.1667, 0.3781], ["N", 0.1667, 0.6667, 0.3644], ["N", 0.3333, 1.0, 0.3644], ["N", 0.1667, 0.1667, 0.3644], ["N", 0.3333, 0.5, 0.3644], ["N", 0.5, 0.8333, 0.3644], ["N", 0.5, 0.3333, 0.3644], ["N", 0.6667, 0.6667, 0.3644], ["N", 0.8333, 1.0, 0.3644], ["N", 0.6667, 0.1667, 0.3644], ["N", 0.8333, 0.5, 0.3644], ["N", 0.0, 0.8333, 0.3644], ["N", 1.0, 0.3333, 0.3644], ["H", 0.3333, 1.0, 0.3426], ["H", 0.1667, 0.1667, 0.3426], ["H", 0.3333, 0.5, 0.3426], ["H", 0.5, 0.8333, 0.3426], ["H", 0.6667, 0.6667, 0.3426], ["H", 0.6667, 0.1667, 0.3426], ["H", 0.8333, 0.5, 0.3426], ["H", 0.0, 0.8333, 0.3426], ["H", 1.0, 0.3333, 0.3426], ["Ga", 0.9948, 0.5026, 0.9997], ["Ga", 0.1678, 0.8391, 0.0012], ["Ga", 0.0051, 0.0013, 0.9986], ["Ga", 0.1616, 0.3395, 0.0016], ["Ga", 0.3293, 0.6652, 0.0019], ["Ga", 0.3373, 0.1768, 0.9994], ["Ga", 0.4937, 0.507, 0.9998], ["Ga", 0.6747, 0.8299, 0.9981], ["Ga", 0.5031, 0.0007, 0.0013], ["Ga", 0.6617, 0.3318, 0.9971], ["Ga", 0.8331, 0.6631, 0.0025], ["Ga", 0.8338, 0.1688, 0.9994], ["N", 0.1625, 0.6687, 0.0138], ["N", 0.3378, 0.0081, 0.0134], ["N", 0.1671, 0.1718, 0.0134], ["N", 0.3261, 0.5008, 0.0155], ["N", 0.504, 0.8315, 0.0134], ["N", 0.5014, 0.34, 0.0135], ["N", 0.6676, 0.6665, 0.0145], ["N", 0.8382, 0.0038, 0.0124], ["N", 0.6679, 0.1689, 0.013], ["N", 0.8282, 0.4945, 0.0144], ["N", 0.0007, 0.8361, 0.0139], ["N", 0.9946, 0.3363, 0.0138], ["Ga", 0.1656, 0.6664, 0.0556], ["Ga", 0.3344, 0.002, 0.0554], ["Ga", 0.167, 0.1672, 0.0553], ["Ga", 0.3328, 0.4998, 0.0564], ["Ga", 0.5014, 0.8329, 0.0553], ["Ga", 0.5009, 0.3345, 0.0549], ["Ga", 0.6663, 0.6667, 0.0557], ["Ga", 0.8341, 0.0004, 0.0547], ["Ga", 0.6673, 0.1681, 0.0551], ["Ga", 0.832, 0.4982, 0.0556], ["Ga", 0.0001, 0.8342, 0.0557], ["Ga", 0.9989, 0.3337, 0.0556], ["N", 0.0, 0.5, 0.0693], ["N", 0.1667, 0.8333, 0.0693], ["N", 0.0, 0.0, 0.0693], ["N", 0.1667, 0.3333, 0.0693], ["N", 0.3333, 0.6667, 0.0693], ["N", 0.3333, 0.1667, 0.0693], ["N", 0.5, 0.5, 0.0693], ["N", 0.6667, 0.8333, 0.0693], ["N", 0.5, 0.0, 0.0693], ["N", 0.6667, 0.3333, 0.0693], ["N", 0.8333, 0.6667, 0.0693], ["N", 0.8333, 0.1667, 0.0693], ["Ga", 0.0, 0.5, 0.1112], ["Ga", 0.1667, 0.8333, 0.1112], ["Ga", 0.0, 0.0, 0.1112], ["Ga", 0.1667, 0.3333, 0.1112], ["Ga", 0.3333, 0.6667, 0.1112], ["Ga", 0.3333, 0.1667, 0.1112], ["Ga", 0.5, 0.5, 0.1112], ["Ga", 0.6667, 0.8333, 0.1112], ["Ga", 0.5, 0.0, 0.1112], ["Ga", 0.6667, 0.3333, 0.1112], ["Ga", 0.8333, 0.6667, 0.1112], ["Ga", 0.8333, 0.1667, 0.1112], ["N", 0.1667, 0.6667, 0.1249], ["N", 0.3333, 1.0, 0.1249], ["N", 0.1667, 0.1667, 0.1249], ["N", 0.3333, 0.5, 0.1249], ["N", 0.5, 0.8333, 0.1249], ["N", 0.5, 0.3333, 0.1249], ["N", 0.6667, 0.6667, 0.1249], ["N", 0.8333, 1.0, 0.1249], ["N", 0.6667, 0.1667, 0.1249], ["N", 0.8333, 0.5, 0.1249], ["N", 0.0, 0.8333, 0.1249], ["N", 1.0, 0.3333, 0.1249], ["Ga", 0.1667, 0.6667, 0.1668], ["Ga", 0.3333, 1.0, 0.1668], ["Ga", 0.1667, 0.1667, 0.1668], ["Ga", 0.3333, 0.5, 0.1668], ["Ga", 0.5, 0.8333, 0.1668], ["Ga", 0.5, 0.3333, 0.1668], ["Ga", 0.6667, 0.6667, 0.1668], ["Ga", 0.8333, 1.0, 0.1668], ["Ga", 0.6667, 0.1667, 0.1668], ["Ga", 0.8333, 0.5, 0.1668], ["Ga", 0.0, 0.8333, 0.1668], ["Ga", 1.0, 0.3333, 0.1668], ["N", 0.0, 0.5, 0.1805], ["N", 0.1667, 0.8333, 0.1805], ["N", 0.0, 0.0, 0.1805], ["N", 0.1667, 0.3333, 0.1805], ["N", 0.3333, 0.6667, 0.1805], ["N", 0.3333, 0.1667, 0.1805], ["N", 0.5, 0.5, 0.1805], ["N", 0.6667, 0.8333, 0.1805], ["N", 0.5, 0.0, 0.1805], ["N", 0.6667, 0.3333, 0.1805], ["N", 0.8333, 0.6667, 0.1805], ["N", 0.8333, 0.1667, 0.1805], ["Ga", 0.0, 0.5, 0.2223], ["Ga", 0.1667, 0.8333, 0.2223], ["Ga", 0.0, 0.0, 0.2223], ["Ga", 0.1667, 0.3333, 0.2223], ["Ga", 0.3333, 0.6667, 0.2223], ["Ga", 0.3333, 0.1667, 0.2223], ["Ga", 0.5, 0.5, 0.2223], ["Ga", 0.6667, 0.8333, 0.2223], ["Ga", 0.5, 0.0, 0.2223], ["Ga", 0.6667, 0.3333, 0.2223], ["Ga", 0.8333, 0.6667, 0.2223], ["Ga", 0.8333, 0.1667, 0.2223], ["N", 0.1667, 0.6667, 0.236], ["N", 0.3333, 1.0, 0.236], ["N", 0.1667, 0.1667, 0.236], ["N", 0.3333, 0.5, 0.236], ["N", 0.5, 0.8333, 0.236], ["N", 0.5, 0.3333, 0.236], ["N", 0.6667, 0.6667, 0.236], ["N", 0.8333, 1.0, 0.236], ["N", 0.6667, 0.1667, 0.236], ["N", 0.8333, 0.5, 0.236], ["N", 0.0, 0.8333, 0.236], ["N", 1.0, 0.3333, 0.236], ["H", 0.3333, 1.0, 0.2579], ["H", 0.1667, 0.1667, 0.2579], ["H", 0.3333, 0.5, 0.2579], ["H", 0.5, 0.8333, 0.2579], ["H", 0.6667, 0.6667, 0.2579], ["H", 0.6667, 0.1667, 0.2579], ["H", 0.8333, 0.5, 0.2579], ["H", 0.0, 0.8333, 0.2579], ["H", 1.0, 0.3333, 0.2579], ["N", 0.0697, 0.4006, 0.8367], ["Sn", 0.5273, 0.127, 0.8418], ["N", 0.7715, 0.2713, 0.6896], ["O", 0.2822, 0.8513, 0.9154], ["O", 0.1194, 0.3181, 0.9616], ["O", 0.7269, 0.9571, 0.6844], ["O", 0.3266, 0.3418, 0.8657], ["Al", 0.8103, 0.4785, 0.7678], ["O", 0.888, 0.3963, 0.7878], ["O", 0.5924, 0.8635, 0.7409], ["Sn", 0.3771, 0.8051, 0.885], ["Al", 0.2269, 0.9754, 0.8569], ["Al", 0.8083, 0.5008, 0.9407], ["O", 0.3042, 0.3644, 0.8103], ["O", 0.3383, 0.3407, 0.6863], ["N", 0.8299, 0.1675, 0.6406], ["Al", 0.0354, 0.5127, 0.8116], ["Sn", 0.5512, 0.9843, 0.7676], ["O", 0.3834, 0.6055, 0.8396], ["N", 0.6885, 0.5674, 0.923], ["Sn", 0.3217, 0.9751, 0.7128], ["Al", 0.4618, 0.281, 0.6654], ["Al", 0.1739, 0.2007, 0.9502], ["Al", 0.8559, 0.2046, 0.7866], ["O", 0.7185, 0.8603, 0.6363], ["O", 0.5045, 0.0756, 0.7356], ["O", 0.8594, 0.77, 0.8059], ["Al", 0.7834, 0.443, 0.6993], ["N", 0.772, 0.9825, 0.837], ["Al", 0.3835, 0.2987, 0.8336], ["O", 0.8248, 0.751, 0.6942], ["O", 0.0841, 0.6934, 0.7989], ["O", 0.7433, 0.1521, 0.7559], ["N", 0.2939, 0.7861, 0.6981], ["N", 0.3802, 0.6896, 0.6404], ["O", 0.1754, 0.8573, 0.7453], ["Sn", 0.6745, 0.6156, 0.6641], ["Al", 0.1976, 0.7304, 0.7688], ["Sn", 0.0222, 0.0993, 0.7597], ["N", 0.6578, 0.618, 0.8515], ["Al", 0.5789, 0.8359, 0.6586], ["Sn", 0.3231, 0.829, 0.656], ["Al", 0.7226, 0.0154, 0.8753], ["O", 0.2097, 0.8597, 0.9626], ["O", 0.3957, 0.5522, 0.9022], ["Sn", 0.4091, 0.3717, 0.7409], ["Sn", 0.9135, 0.3927, 0.8672], ["Al", 0.7097, 0.5033, 0.8308], ["N", 0.7179, 0.8324, 0.958], ["Al", 0.1644, 0.4591, 0.7609], ["Al", 0.0227, 0.1608, 0.8863], ["O", 0.3031, 0.1475, 0.6423], ["Al", 0.1131, 0.2707, 0.8157], ["N", 0.2321, 0.0409, 0.8921], ["N", 0.6456, 0.3419, 0.9562], ["N", 0.348, 0.5124, 0.7544], ["O", 0.3808, 0.7961, 0.7705], ["O", 0.5444, 0.0822, 0.8013], ["Al", 0.3494, 0.8311, 0.9478], ["Sn", 0.9681, 0.3391, 0.9346], ["Al", 0.6637, 0.1647, 0.6575], ["O", 0.3409, 0.2259, 0.96], ["N", 0.4638, 0.515, 0.9611], ["O", 0.3113, 0.6639, 0.9621], ["O", 0.7371, 0.3846, 0.736], ["N", 0.0464, 0.2846, 0.7768], ["Sn", 0.5974, 0.7523, 0.835], ["O", 0.9474, 0.8096, 0.9162], ["Al", 0.1615, 0.2742, 0.6987], ["N", 0.7554, 0.1719, 0.8498], ["O", 0.1221, 0.5815, 0.7443], ["O", 0.8478, 0.022, 0.7843], ["Sn", 0.9819, 0.3335, 0.6646], ["N", 0.7942, 0.1224, 0.8271], ["Al", 0.4192, 0.6198, 0.9394], ["O", 0.0604, 0.1512, 0.8484], ["O", 0.0015, 0.5078, 0.6408], ["Sn", 0.7138, 0.8222, 0.715], ["Al", 0.9839, 0.6509, 0.6554], ["Al", 0.7271, 0.6705, 0.7777], ["O", 0.6989, 0.5051, 0.792], ["O", 0.6292, 0.4362, 0.685], ["O", 0.2052, 0.5577, 0.7935], ["O", 0.4423, 0.1383, 0.6875], ["O", 0.5635, 0.8482, 0.8693], ["O", 0.0681, 0.0234, 0.9598], ["Al", 0.6858, 0.209, 0.7259], ["Sn", 0.1403, 0.9194, 0.9268], ["O", 0.0019, 0.9989, 0.6407], ["Sn", 0.343, 0.516, 0.6651], ["O", 0.1682, 0.3695, 0.6396], ["O", 0.5105, 0.9759, 0.9618], ["O", 0.1813, 0.2137, 0.7321], ["O", 0.4758, 0.7942, 0.9239], ["Al", 0.1482, 0.9932, 0.6561], ["N", 0.5289, 0.9773, 0.6455], ["N", 0.894, 0.5373, 0.8385], ["O", 0.8569, 0.6554, 0.9639], ["O", 0.8242, 0.1639, 0.9578], ["O", 0.5613, 0.3402, 0.8378], ["N", 0.5457, 0.6799, 0.6828], ["O", 0.0024, 0.1625, 0.6823], ["O", 0.1573, 0.2089, 0.9132], ["O", 0.1095, 0.0948, 0.7974], ["O", 0.6479, 0.0582, 0.906], ["Al", 0.9786, 0.7204, 0.8234], ["O", 0.4861, 0.4685, 0.6403], ["O", 0.3553, 0.9194, 0.854], ["O", 0.9607, 0.4832, 0.9597], ["O", 0.3325, 0.1219, 0.8351], ["O", 0.6004, 0.269, 0.6398], ["O", 0.4626, 0.3388, 0.9095], ["O", 0.8744, 0.6545, 0.7551], ["O", 0.9223, 0.9229, 0.7357], ["Al", 0.3618, 0.5467, 0.8025], ["Sn", 0.233, 0.4762, 0.869], ["Al", 0.8017, 0.7421, 0.9389], ["N", 0.0425, 0.3391, 0.8932], ["Al", 0.4957, 0.6941, 0.7577], ["Al", 0.3015, 0.2235, 0.8944], ["Sn", 0.9849, 0.7808, 0.7212], ["O", 0.6405, 0.6643, 0.7445], ["N", 0.1443, 0.8262, 0.6416], ["Al", 0.5136, 0.3961, 0.9462], ["Sn", 0.6767, 0.9697, 0.9398], ["O", 0.0594, 0.8792, 0.8416], ["N", 0.8299, 0.6396, 0.6395], ["Sn", 0.5681, 0.5368, 0.8895], ["Sn", 0.944, 0.9709, 0.822], ["O", 0.1394, 0.9549, 0.6939], ["N", 0.9716, 0.6064, 0.6953], ["O", 0.2023, 0.6319, 0.8793], ["N", 0.8289, 0.388, 0.9092], ["Al", 0.1408, 0.6064, 0.7067], ["N", 0.5566, 0.6791, 0.7944], ["Al", 0.8679, 0.0294, 0.6579], ["O", 0.8596, 0.0285, 0.8965], ["N", 0.1549, 0.4501, 0.6933], ["Sn", 0.6121, 0.2296, 0.9125]]}, "definitions": "The barrier for holes is the channel's valence edge less the insulator's, and that for electrons is the insulator's conduction edge less the channel's. By our own rule, the glass's valence edge passes over one filled level for every 20 anions, which in oxides usually puts it 0.2 to 0.7 eV under the highest, and with nitrogen can put it further. Its conduction edge passes over up to as many empty levels that are spread over fewer than ten atoms.", "notes_on_the_results": {"known_limit": "Against 12 measured cases on GaN and SiC, ten of this method's conduction edges were within about 0.8 eV, as often high as low. MgO's was about 3 eV too low, and that of an oxide of Al and Ti 1.5 eV too high. So a change in the barrier for electrons between insulators was no better than predicting none. "}, "run_times": ["r²SCAN and HSE06 on the channel's crystal (4 atoms): 11 s on 16 vCPUs (Intel Xeon).", "melt, quench and vibrations of the glass with PET-MAD, 6 runs (124 atoms): 1,227 to 1,915 s each on 4 vCPUs (AMD EPYC, Intel Xeon).", "r²SCAN relaxation of the glass in the DFT code, 6 runs (124 atoms): 236 to 917 s each on 16 vCPUs (Intel Xeon).", "levels of the glass in the DFT code, once with HSE06 and twice with dielectric-dependent PBE0, 6 runs (124 atoms): 393 to 1,036 s each on 16 vCPUs (Intel Xeon).", "melt and quench of the insulator on the channel with PET-MAD, 10 runs (307 atoms): 857 to 1,522 s each on 16 vCPUs (AMD EPYC, Intel Xeon).", "r²SCAN relaxation of the stack in the DFT code, 10 runs (397 atoms): 455 to 1,430 s each on 16 vCPUs (Intel Xeon)."]}